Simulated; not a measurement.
{"formula": "La4PtAgAu2", "space_group": "R-3m", "property": "orbital make-up of the electronic states", "method": {"name": "r²SCAN, with Löwdin's projections of the states", "program": "our DFT code", "known_error": "In our tests on 61 crystals, our DFT code and VASP agreed within 0.05 eV on a centre and 1 point on a share nine times in ten, but another choice of orbitals often changes a share by 10 to 60% of itself, and typically moves a centre by 0.1 eV, or by 0.3 for an early metal's d and 0.7 for a metal's p."}, "notes": ["Our DFT code projects the states on free atoms' orbitals, made orthogonal by Löwdin's method, and our own script averages over energy, so counts and shares are approximate.", "A shell's centre is the mean energy of the middle 80% of its filled states, over all its element's atoms, and its marks are the means around their 10% and 90% points. Its count includes its share of the bonds, so a formally empty shell has one too.", "Energies are from the Fermi level, and states are counted down to −12 eV, or −17 for La 5d. A shell may have gaps between its marks, so its centre is a mean and needn't be a level. Weight in a distant band can pull a mark far out, and the centre too.", "Densities of states are of both spins, and are converged to about 5%, except beside narrow peaks and in dips. Those at the Fermi level are averaged over about 0.1 eV, so beside a steep edge they take in its tail.", "The rest of the states lies in shells that aren't named, such as most elements' outer s, or in no orbital, as between the atoms. Most metals' empty p shells aren't projected on, so their neighbours' counts and shares take in part of that weight.", "The d shell of La is wide enough to take in part of the neighbours' states, so its weight in the filled states and at the Fermi level can be too high.", "The f shell of La is empty in the free atom, so its count is mixed in from other states, and its weight in the filled states and at the Fermi level depends much on the projection.", "These states are calculated without spin–orbit coupling, which would split Au 5d and Pt 5d."], "structure": {"cell": {"a": 5.306, "c": 26.001}, "sites": [["La", "6c", 0, 0, 0.1183], ["La", "6c", 0, 0, 0.3681], ["Pt", "3a", 0, 0, 0], ["Ag", "3b", 0, 0, 0.5], ["Au", "6c", 0, 0, 0.2395]], "relaxed_in": "r²SCAN", "starting_structure": "a calculated one from the Alexandria database"}, "values": {"filled_shells": {"La 5d": {"electrons_per_atom": 2.2, "centre_eV": -2.3, "lower_mark_eV": -5.1, "upper_mark_eV": -0.2}, "La 4f": {"electrons_per_atom": 0.2, "centre_eV": -2.09, "lower_mark_eV": -4.9, "upper_mark_eV": -0.1}, "Pt 5d": {"electrons_per_atom": 8.9, "centre_eV": -3.38, "lower_mark_eV": -3.9, "upper_mark_eV": -2.9}, "Ag 4d": {"electrons_per_atom": 9.8, "centre_eV": -4.95, "lower_mark_eV": -5.4, "upper_mark_eV": -4.3}, "Au 5d": {"electrons_per_atom": 9.5, "centre_eV": -4.9, "lower_mark_eV": -5.3, "upper_mark_eV": -4.3}}, "states_at_the_fermi_level_per_eV_per_atom": 0.86, "mean_states_per_eV_per_atom_in_ranges_from_the_fermi_level": {"−1.5 to 0 eV": 0.56, "−0.3 to 0 eV": 0.85, "0 to 0.3 eV": 0.88, "0 to 1.5 eV": 1.16}, "shares_at_the_fermi_level_percent": {"La 5d": 63, "La 4f": 8, "Pt 5d": 3, "Au 5d": 3, "Ag 4d": 1, "the rest": 22}, "states_at_the_fermi_level_per_eV_per_atom_of_its_element": {"La 5d": 1.08, "La 4f": 0.14, "Pt 5d": 0.2, "Ag 4d": 0.074, "Au 5d": 0.094}}, "ground_state": {"method": "r²SCAN", "program": "our DFT code", "energy_above_hull_meV_per_atom": 60, "magnetic_order": "none"}, "notes_on_the_results": {"notes": ["Within 1.5 eV of the Fermi level the density of states, per eV and atom and averaged over about 0.1 eV, is highest (1.86) at the upper end of that range. Within 1.5 eV of the Fermi level it is lowest (0.17) at the lower end of that range."]}, "run_times": {"this_property": ["Our DFT code, r²SCAN single point with density of states (8 atoms, 8×8×8 k-mesh, 15×15×15 k-mesh for the density of states): 37 s on 16 vCPUs (AMD EPYC)."]}}